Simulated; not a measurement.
{"formula": "Sc3MgO", "space_group": "Pmmm", "property": "optical response and colour of a metal", "method": {"name": "r²SCAN", "program": "dft", "known_error": "In our tests on 21 metals, its reflectance near 633 nm missed the measured one by 4 percentage points in the median, but by 19 to 28 in copper, TiN and AuAl₂, and in an earlier test by 38 in VN."}, "notes": ["The spectrum is that of independent particles, without local fields or spin–orbit coupling. The free electrons' damping isn't calculated, but taken as 0.1 eV. The transitions between bands are smeared by 0.1 eV, and their lifetimes, which would smooth peaks and dips, are left out.", "A reflectance is a flat surface's at normal incidence, and the colour is that of its mirror reflection in daylight. They and ε are means over polarisations. The film is free-standing and has that mean ε, and the sunlight is AM1.5G. The sphere is far smaller than the wavelength, and a value for a range is a mean over photon energy. The dip is the lowest clear local minimum from 390 to 750 nm, and its place is only rough.", "The lowest plasmon is taken as the first energy at which ε₁ rises through zero with an ε₂ under 2, or under 5 if that zero is sharp. The strongest peak of energy loss can lie far higher. Over 8 eV ε₁ often grazes zero, so the plasmon can be many eV wide, and another zero could have counted. Its energy hasn't been tested against measurement."], "values": {"unscreened_plasma_energy_of_free_electrons_eV": 3.14, "least_unscreened_plasma_energy_over_polarisations_eV": 2.34, "polarisation_of_plasmon_and_onset": "along a", "lowest_plasmon_eV": 8.6, "interband_onset_eV": null, "reflectance_percent": {"450 nm": 45, "550 nm": 58, "633 nm": 59, "650 nm": 59}, "permittivity_at_633_nm": {"ε1": -5.7, "ε2": 17}, "dip_in_reflectance": {"wavelength_nm": 470, "reflectance_percent": 43}, "interband_ε2": {"0.5 eV": 33, "0.75 eV": 31, "1 eV": 22, "1.25 eV": 19, "1.5 eV": 25, "2 eV": 16, "3 eV": 7.1, "5 eV": 5.5}, "plasmonic_quality_−ε1/ε2_at_633_nm": 0.33, "colour_CIELAB": {"L*": 80, "a*": -1, "b*": 11, "C*": 11}, "sunlight_absorbed_by_an_opaque_piece_percent": 45, "daylight_through_a_10_nm_film_percent": 34, "width_of_hyperbolic_range_eV": 0.0, "absorption_of_a_small_sphere_in_water_um2_per_um3": {"400 to 700 nm": 26, "700 to 1350 nm": 6.0}, "mean_interband_ε2_from_800_to_2500_nm": 26}, "structure": {"cell": {"a": 3.302, "b": 4.335, "c": 6.493}, "sites": [["Sc", "1a", 0, 0, 0], ["Sc", "2t", 0.5, 0.5, 0.2362], ["Mg", "1c", 0, 0, 0.5], ["O", "1e", 0, 0.5, 0]], "relaxed_in": "r²SCAN", "starting_structure": "a calculated one from the Alexandria database"}, "ground_state": {"method": "r²SCAN", "program": "dft", "energy_above_hull_meV_per_atom": 44, "magnetic_order": "none"}, "notes_on_the_results": {"notes": ["The free electrons' plasma energy is 3.14 eV (4.1 along a, 2.8 along b and 2.3 along c). The plasmon is given for light polarised along a, where the crystal conducts best. That polarisation's ε₁ first rises through zero at 1.30 eV, but with an ε₂ of 15 that is too damped to count as a plasmon. The lowest zero that is sharp, or has little loss, is the plasmon at 8.60 eV. By axis, the lowest plasmons are: none under 8 eV (a zero at 1.30 eV is too damped) along a, none under 8 eV (a zero at 0.37 eV is too damped) along b and 6.86 eV (a zero at 0.36 eV is too damped) along c.", "Up to 8 eV, the mean ε₂ of the transitions between bands has local peaks of 36 at 0.6 eV, 26 at 1.6 eV, 8.2 at 5.6 eV and 2.5 at 7.2 eV. For light polarised along a, the ε₂ of the transitions between bands is already over 1 at 0.3 eV, the lowest energy that is looked at, so no onset is given. A clear window, in which it stays under 1 just above the plasmon, is looked for only where the plasmon lies under 5 eV.", "At 633 nm, depending on the polarisation, it reflects 61% along a, 60% along b and 55% along c, a contrast of 6 points.", "Between 0.5 and 5 eV, a small sphere of it in water absorbs with its most prominent peak at 2.52 eV, where its cross-section for each volume is 34 μm² per μm³ and ε is −2.8 + 5.3i for the polarisation that absorbs most. By 5 eV that cross-section has risen further, to 76. The sphere's plasmon needs ε₁ near −3.5 and a small ε₂.", "From 3.15 eV to 5.32 eV, ε₁ is negative for one polarisation and positive for another, and that is the widest of several such stretches. But to count as hyperbolic it has to be larger in size than ε₂ in both, and no such range is 0.05 eV wide. Within that stretch it comes nearest at 4.56 eV, where ε is 0.85 + 6.1i along a, −1.9 + 6.5i along b and −0.25 + 5.3i along c.", "The remaining notes are on the crystal's structure and ground state.", "The crystal lies 44 meV per atom above another structure of this formula, one from OQMD in space group Pm-3m."]}, "run_times": {"this_property": ["r²SCAN single point with independent-particle optics (5 atoms, 630 k-points, 43 empty bands, k·p interpolation between the k-points): 12 min on 4 vCPUs (AMD EPYC)."]}}